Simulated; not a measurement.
{"formula": "Sr8Ir2In", "space_group": "C2/m", "property": "relaxed structure and formation energy", "method": {"name": "r²SCAN", "program": "our DFT code", "known_error": "On alloys and other crystals with few anions or none in our tests, it missed measured formation enthalpies by 0.05 eV per atom and volumes by 1.5% on average. Its competing phases and elements may have used any of our builds. Put on one zero, their energies agreed within 0.13 meV per atom in nine of ten, but about one magnetic run in fifty ended in another state."}, "notes": ["A learned potential took the relaxation's first steps, and DFT finished it. No distortion of lower symmetry was looked for, except any that an order of spins or orbitals brings, so the crystal may be unstable against one.", "The values with spin–orbit coupling rest on a further run, with no atom moved and the spins started along c. All the others leave it out. In our tests on six compounds, our DFT code and VASP differed by 0.01 eV per atom on average in the coupling's effect on the formation energy.", "The hull is built from a list of measured and predicted phases of these elements, in the same method. Most of those were relaxed by a learned potential and then loosely by DFT, which in a few left the potential's cell as it was.", "In our tests the cohesive energies of 22 transition metals missed by 0.4 eV per atom on average, and a compound carries its elements' errors in proportion.", "The states at the Fermi level are averaged over about 0.1 eV.", "A label such as Sr1 counts that element's sites, in the structure's order.", "The formation energy is relative to fcc Sr (ferromagnetic in r²SCAN, unlike the real metal; the moments lower that metal by about 8 meV per Sr atom), fcc Ir and tetragonal In.", "Our list of phases has no other structure of this formula, so none was compared."], "caution": "Some of these results are doubtful; see the notes after them.", "structure": {"cell": {"a": 9.65, "b": 14.065, "c": 6.038, "beta": 102.47}, "sites": [["Sr", "4g", 0, 0.2483, 0], ["Sr", "4i", 0.3818, 0, 0.2148], ["Sr", "8j", 0.1925, 0.1366, 0.5792], ["Ir", "4h", 0, 0.3152, 0.5], ["In", "2a", 0, 0, 0]], "relaxed_in": "r²SCAN", "before_relaxation": {"source": "a calculated one from the Alexandria database", "space_group": "C2/m", "cell": {"a": 9.664, "b": 14.105, "c": 6.089, "beta": 102.84}, "sites": [["Sr", "4g", 0, 0.2479, 0], ["Sr", "4i", 0.3831, 0, 0.2129], ["Sr", "8j", 0.1937, 0.136, 0.5793], ["Ir", "4h", 0, 0.3154, 0.5], ["In", "2a", 0, 0, 0]]}}, "values": {"formation_energy_eV_per_atom": -0.196, "energy_above_hull_meV_per_atom": 84, "cohesive_energy_eV_per_atom": 3.02, "band_gap_eV": 0.0, "states_at_fermi_level_per_eV_per_atom": 0.74, "unenhanced_sommerfeld_coefficient_mJ_per_K2_per_mol_of_atoms": 1.74, "density_g_per_cm3": 4.98, "volume_Å3_per_atom": 36.38, "magnetic_order": "ferromagnetic", "kind_of_order_is_decided_in_this_method": false, "net_moment_μB_per_formula_unit": 0.75, "formation_energy_with_spin_orbit_eV_per_atom": -0.179, "band_gap_with_spin_orbit_eV": 0.0, "dimensions_of_bonding": 3, "is_polar": false, "nearest_neighbours_Å": {"Sr–Ir": 3.1, "Sr–In": 3.49}, "neighbours": {"Sr1": "2 Ir at 3.16 Å (145° apart), 1 In at 3.49 Å and 8 Sr at 3.80 to 4.02 Å", "Sr2": "2 Ir at 3.19 Å (109° apart), 1 In at 3.63 Å and 6 Sr at 3.69 to 4.02 Å", "Sr3": "2 Ir at 3.10 and 3.18 Å (111° apart), 7 Sr at 3.58 to 3.92 Å and 2 In at 3.95 and 4.07 Å", "Ir": "8 Sr at 3.10 to 3.19 Å [square antiprism]", "In": "12 Sr at 3.49 to 4.07 Å [cuboctahedron]"}, "lowest_mixture_of_other_formulas": [{"formula": "Sr6Ir", "space_group": "Pnma", "share_of_atoms": 0.44, "formation_energy_eV_per_atom": -0.158, "structure_is_from": "Alexandria"}, {"formula": "Sr28In11", "space_group": "Imm2", "share_of_atoms": 0.322, "formation_energy_eV_per_atom": -0.388, "structure_is_from": "the Materials Project"}, {"formula": "SrIr", "space_group": "P6_3/mmc", "share_of_atoms": 0.238, "formation_energy_eV_per_atom": -0.361, "structure_is_by_analogy": true}], "energy_above_that_mixture_meV_per_atom": 84}, "notes_on_the_results": {"notes": ["In a separate calculation of its elastic constants at 0 K, a strain lowered the structure's energy, so it came out mechanically unstable. These values are for it undistorted.", "The magnetic order is undecided, since no order with opposed spins was tried. DFT often gives a metal weak moments that the real one lacks, so this one's may not be real.", "Its states at the Fermi level have no value with spin–orbit coupling, since the ground state and the further runs with it and without it don't all have the same net moment, which may or may not be the coupling's doing."]}, "run_times": {"relaxation_and_ground_state": ["The learned potential PET-MAD, first guess at the structure, which DFT may not use (11 atoms): 10 s on 4 vCPUs (AMD EPYC).", "Our DFT code, r²SCAN single point, 2 runs (11 atoms): 18 s (24 k-points, spin-polarised) and 18 s (90 k-points, light settings) on 4 vCPUs (Intel Xeon).", "Our DFT code, r²SCAN single point, 2 runs (11 atoms, 90 k-points, spin-polarised, light settings): 14 to 19 s each on 16 vCPUs (AMD EPYC).", "Our DFT code, r²SCAN relaxation, 3 runs (11 atoms): from 24 s (240 k-points, 3 steps) to 47 s (120 k-points, spin-polarised, 5 steps) on 16 vCPUs (AMD EPYC), summing to 1.9 min.", "Our DFT code, r²SCAN single point with band energies (11 atoms, 240 k-points, bands at 180 k-points, spin-polarised): 57 s on 16 vCPUs (AMD EPYC).", "Our DFT code, r²SCAN single point with density of states (11 atoms, 54 k-points, 432-point k-mesh for the density of states, spin-polarised): 30 s on 16 vCPUs (AMD EPYC).", "Our DFT code, r²SCAN+SOC single point with density of states (11 atoms, 54 k-points, 432-point k-mesh for the density of states): 1.7 min on 16 vCPUs (AMD EPYC).", "Together these used 93 vCPU-minutes."]}}